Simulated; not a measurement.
{"formula": "MgCdSeS", "space_group": "P3m1", "property": "lattice thermal conductivity", "of": {"temperature_K": 600}, "method": {"name": "the phonons' Boltzmann equation with three-phonon, four-phonon and isotope scattering, and wave-like tunnelling between branches, on forces from r²SCAN+rVV10", "program": "The DFT code, phono3py 4.13 and FourPhonon 1.3, with our own scripts for the force constants", "known_error": "In our tests near 300 K, some in PBEsol, crystals that were too anharmonic for this method or had imaginary modes came out at 0.3 to 4 times the measured value."}, "notes": ["Mg and Cd are ordered here on sites with like surroundings, over which a real sample may mix them at random. The conductivity is the ordered model's. Scattering by disorder is left out, so the disordered alloy's may be several times lower, above all where it mixes unlike masses.", "Wavevectors q are in the reciprocal axes of the conventional cell.", "The remaining notes are on the crystal's structure and ground state.", "The gap in r²SCAN+rVV10 is typically 20 to 30% too narrow, by our tests."], "caution": "Some of these results are doubtful; see the notes after them.", "values": {"conductivity_W_per_m_K": null}, "structure": {"cell": {"a": 4.158, "c": 6.79}, "sites": [["Mg", "1a", 0, 0, 0], ["Cd", "1b", "1/3", "2/3", 0.4708], ["Se", "1a", 0, 0, 0.6208], ["S", "1b", "1/3", "2/3", 0.0972]], "relaxed_in": "r²SCAN+rVV10", "starting_structure": "a calculated one from the Open Quantum Materials Database"}, "ground_state": {"method": "r²SCAN+rVV10", "program": "dft", "energy_above_hull_meV_per_atom": 64, "magnetic_order": "none"}, "notes_on_the_results": {"notes": ["The conductivity isn't settled, since in displacements as large as thermal motion's at 600 K the cubic forces are 33.0% of the harmonic ones, and we trust force constants of the lattice at rest only up to 30%. Its phonons' widths are on average 3.9% of their frequencies. The fitted force constants give no imaginary phonon.", "The solution itself came to 3.76 W/(m K), as a mean over directions. That and the figures below may be far off, and count as no values. In our tests, crystals that were too anharmonic mostly came out at 0.4 to 0.9 times their measured conductivities, but CuI at 4 times. The force constants were fitted to the forces in 150 randomly displaced supercells, with Born charges found by perturbation theory with r²SCAN.", "By direction, the solution came to 4.22 W/(m K) in the plane of a and b, and 2.85 along c.", "The heat capacity is 1.60 MJ/(m³ K). In displacements as large as classical thermal motion's, the cubic forces are 33% of the harmonic ones. The strongest bonds set that figure, which says little of a loosely held atom. Over all the modes, most of which carry little heat, the phonons' widths are on average 3.9% of their frequencies, and would be 2.1% without four-phonon scattering. Four-phonon collisions make 33% of the scattering of those that carry the heat.", "Half of the heat is carried by phonons below 50 cm⁻¹, and nine tenths below 145, in a spectrum that reaches 356. Half is carried by free paths of over 12 nm, in modes that hold 3.3% of the heat capacity. Half is carried by phonons that are faster than 2.2 km/s, and half by those that live longer than 6.1 ps. These medians follow whichever modes still carry the heat, so more scattering can raise them.", "By frequency, in steps of 20 cm⁻¹ from zero, the shares of the heat are 16, 25, 13, 10, 7, 9, 8, 3, 2 and 1%, with 5% above 200. By branch, counted from the lowest at each wavevector, the first 6 carry 15, 22, 24, 20, 10 and 3%, and the other 6 together 5%.", "These are the 8 modes with the largest shares of the heat on this mesh of 3,971 wavevectors, each with its number of equivalent wavevectors, its frequency, speed and lifetime, and their joint share: branch 3 at q = (1/19, 0, 0), ×6, 21 cm⁻¹, 4.0 km/s, 86 ps, 4.3%; branch 2 at q = (1/19, 0, 0), ×6, 10 cm⁻¹, 2.0 km/s, 190 ps, 2.3%; branch 3 at q = (0, 0, 1/11), ×2, 21 cm⁻¹, 4.7 km/s, 78 ps, 1.9%; branch 3 at q = (0, 1/19, 1/11), ×6, 28 cm⁻¹, 3.9 km/s, 44 ps, 1.8%; branch 2 at q = (1/19, 0, 1/11), ×6, 14 cm⁻¹, 2.6 km/s, 95 ps, 1.7%; branch 1 at q = (1/19, 0, 0), ×6, 9 cm⁻¹, 1.8 km/s, 140 ps, 1.5%; branch 3 at q = (1/19, 0, 1/11), ×6, 27 cm⁻¹, 3.8 km/s, 36 ps, 1.4%; branch 2 at q = (1/19, 1/19, 1/11), ×12, 18 cm⁻¹, 1.8 km/s, 77 ps, 1.1%. The modes nearest Γ also stand for the longer waves that the mesh misses, so their shares, and those of the lowest frequencies, depend on the mesh. The four-phonon rates are sampled at random, so the lifetime and share of a mode that is scattered mostly that way can be far off.", "It would be 59% higher without four-phonon scattering, 1% higher with one isotope of each element, and 3% lower by relaxation times, which treat every collision as resisting the flow. Tunnelling between modes gives 3% of it, or 0.11 W/(m K), which is left out of the shares of the heat above. Our own correction for the longest sound waves, which phono3py's mesh samples poorly, gives 8% of the conductivity. In grains of 100 nm, whose walls scatter every phonon, it is 2.72 W/(m K), or 72% as much. Of the heat in those grains, tunnelling aside, half is carried below 74 cm⁻¹ and nine tenths below 162, and the lowest three branches carry 49%. With the bulk crystal's tunnelling, the conductivity within such a grain is 3.23 W/(m K) along a, 3.23 along b and 1.71 along c. Tunnelling isn't calculated again for the mean values without four-phonon scattering, with one isotope of each element and in grains, but is held at 0.11 W/(m K).", "By the fitted force constants, the lowest optical mode at Γ is 57 cm⁻¹, moving the atoms mostly perpendicular to c, with 42% of its kinetic energy on S, 34% on Mg and 17% on Cd; and the lowest mode of the waves that double the cell, at A, is 30 cm⁻¹, moving the atoms mostly perpendicular to c, with 62% of its kinetic energy on Cd and 38% on Se. Under 40 cm⁻¹ the fit can be off by tens of cm⁻¹, and can hide a weak instability.", "A separate calculation of its harmonic spectrum, by frozen waves, found no imaginary mode at its own wavevectors."]}, "run_times": {"this_property": ["Drawing of randomly displaced supercells: 1 s on 4 vCPUs (AMD EPYC).", "r²SCAN+rVV10 single point, 56 runs: from 8 s (32 atoms, 2×2×2 k-mesh) to 34 s (32 atoms, 36 k-points) on 16 vCPUs (AMD EPYC), summing to 13 min.", "r²SCAN+rVV10 single point, 98 runs: from 10 s (16 atoms, 2×2×2 k-mesh) to 31 s (28 atoms, 8 k-points) on 4 vCPUs (AMD EPYC), summing to 31 min.", "r²SCAN DFPT permittivity and Born charges with their ground state (4 atoms, 196 k-points, further k-points of its own for the field's response): 44 s on 4 vCPUs (Intel Xeon 6975P-C).", "phono3py and FourPhonon, phonon Boltzmann transport with three-phonon scattering and randomly sampled four-phonon processes, after a fit of force constants to given forces (4 atoms, 3,971 three-phonon q-points): 4.8 min on 16 vCPUs (AMD EPYC).", "Together these used 6.8 vCPU-hours."]}}